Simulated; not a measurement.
{"formula": "Y3RhPt", "space_group": "P2_1/c", "property": "relaxed structure and formation energy", "method": {"name": "r²SCAN", "program": "our DFT code", "known_error": "On alloys and other crystals with few anions or none in our tests, it missed measured formation enthalpies by 0.05 eV per atom and volumes by 1.5% on average. Its competing phases and elements may have used any of our builds. Put on one zero, their energies agreed within 0.13 meV per atom in nine of ten, but about one magnetic run in fifty ended in another state."}, "notes": ["A learned potential took the relaxation's first steps, and DFT finished it. No distortion of lower symmetry was looked for, except any that an order of spins or orbitals brings, so the crystal may be unstable against one.", "The values with spin–orbit coupling rest on a further run, with no atom moved. All the others leave it out. In our tests on six compounds, our DFT code and VASP differed by 0.01 eV per atom on average in the coupling's effect on the formation energy.", "The hull is built from a list of measured and predicted phases of these elements, in the same method. Most of those were relaxed by a learned potential and then loosely by DFT, which in a few left the potential's cell as it was.", "In our tests the cohesive energies of 22 transition metals missed by 0.4 eV per atom on average, and a compound carries its elements' errors in proportion.", "The states at the Fermi level are averaged over about 0.1 eV.", "A label such as Y1 counts that element's sites, in the structure's order.", "The formation energy is relative to hcp Y (ferromagnetic in r²SCAN, unlike the real metal; the moments lower that metal by about 40 meV per Y atom), fcc Rh and fcc Pt.", "Our list of phases has no other structure of this formula, so none was compared."], "values": {"formation_energy_eV_per_atom": -0.932, "energy_above_hull_meV_per_atom": 21, "cohesive_energy_eV_per_atom": 5.63, "band_gap_eV": 0.0, "states_at_fermi_level_per_eV_per_atom": 0.7, "unenhanced_sommerfeld_coefficient_mJ_per_K2_per_mol_of_atoms": 1.65, "density_g_per_cm3": 7.64, "volume_Å3_per_atom": 24.55, "magnetic_order": "none", "formation_energy_with_spin_orbit_eV_per_atom": -0.921, "band_gap_with_spin_orbit_eV": 0.0, "states_at_fermi_level_with_spin_orbit_per_eV_per_atom": 0.69, "dimensions_of_bonding": 3, "is_polar": false, "nearest_neighbours_Å": {"Y–Rh": 2.76, "Y–Pt": 2.82}, "neighbours": {"Y1": "4 Rh at 2.78 to 2.99 Å, 1 Pt at 2.96 Å and 3 Y (1 at 3.42, 1 at 3.48 and 1 at 3.51 Å)", "Y2": "3 Pt (1 at 2.82, 1 at 2.88 and 1 at 3.00 Å), 2 Rh at 2.87 and 3.12 Å and 6 Y at 3.48 to 3.77 Å", "Y3": "1 Rh at 2.76 Å, 3 Pt (2 at 2.95 and 1 at 3.06 Å) and 7 Y at 3.57 to 3.77 Å", "Rh": "7 Y at 2.76 to 3.12 Å and 1 Rh at 2.86 Å", "Pt": "7 Y at 2.82 to 3.06 Å and 1 Pt at 3.06 Å"}, "lowest_mixture_of_other_formulas": [{"formula": "Y5Rh3", "space_group": "P4/ncc", "share_of_atoms": 0.533, "formation_energy_eV_per_atom": -0.737, "structure_is_by_analogy": true}, {"formula": "Y5Pt3", "space_group": "P4/ncc", "share_of_atoms": 0.267, "formation_energy_eV_per_atom": -1.088, "structure_is_from": "Alexandria"}, {"formula": "YPt", "space_group": "Pnma", "share_of_atoms": 0.2, "formation_energy_eV_per_atom": -1.351, "structure_is_from": "the Materials Project"}], "energy_above_that_mixture_meV_per_atom": 21}, "structure": {"cell": {"a": 8.613, "b": 7.253, "c": 8.177, "beta": 106.05}, "sites": [["Y", "4e", 0.0518, 0.0035, 0.2175], ["Y", "4e", 0.2876, 0.6531, 0.1098], ["Y", "4e", 0.355, 0.1888, 1.0031], ["Rh", "4e", 0.0568, 0.1864, 0.5197], ["Pt", "4e", 0.4076, 0.5368, 0.8142]], "relaxed_in": "r²SCAN", "before_relaxation": {"source": "a calculated one from the Alexandria database", "space_group": "P2_1/c", "cell": {"a": 8.651, "b": 7.291, "c": 8.17, "beta": 106.01}, "sites": [["Y", "4e", 0.0517, 0.0016, 0.2169], ["Y", "4e", 0.2863, 0.6508, 0.1091], ["Y", "4e", 0.3565, 0.1868, 0.9978], ["Rh", "4e", 0.0599, 0.1864, 0.5219], ["Pt", "4e", 0.4089, 0.5383, 0.8116]]}}, "notes_on_the_results": {"notes": ["No lower state came from starting with parallel or opposed spins."]}, "run_times": {"relaxation_and_ground_state": ["The learned potential PET-MAD, first guess at the structure, which DFT may not use (20 atoms): 10 s on 4 vCPUs (AMD EPYC).", "Our DFT code, r²SCAN single point, 14 runs (20 atoms): from 6 s (72 k-points, light settings) to 60 s (72 k-points, spin-polarised, light settings) on 16 vCPUs, summing to 6.8 min.", "Our DFT code, r²SCAN relaxation (20 atoms, 90 k-points, 6 steps): 46 s on 16 vCPUs (Intel Xeon).", "Our DFT code, r²SCAN single point with band energies (20 atoms, 90 k-points, bands at 160 k-points): 75 s on 16 vCPUs (Intel Xeon).", "Our DFT code, r²SCAN single point with density of states (20 atoms, 36 k-points, 288-point k-mesh for the density of states): 14 s on 16 vCPUs (AMD EPYC).", "Our DFT code, r²SCAN+SOC single point with density of states (20 atoms, 36 k-points, 288-point k-mesh for the density of states): 82 s on 16 vCPUs (Intel Xeon).", "Together these used 2.8 vCPU-hours."]}}